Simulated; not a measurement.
{"formula": "Ca2In2O5", "space_group": "Ima2", "property": "Seebeck coefficient against doping and temperature", "of": {"carriers": "holes"}, "method": {"name": "Boltzmann equation at a constant relaxation time, on HSE06's bands with spin–orbit coupling, as our own script fitted them to its levels and r²SCAN's", "program": "The DFT code and BoltzTraP2 26.3.1", "known_error": "In our only tests with gaps over 1 eV in r²SCAN, on three oxides and TiCoSb, whose gaps reach 2.2 eV, it fell short of all 14 measured coefficients, typically by a third."}, "notes": ["BoltzTraP2 interpolated the bands from 165 k-points that symmetry leaves distinct, and misses further points near the edges by about 1 meV.", "Each mass is that of one parabolic band with as many holes and the same conductivity or Seebeck coefficient.", "While one sign of carrier conducts, the coefficient depends on how the relaxation time changes with energy, and not on its length. The second set of values has scattering in proportion to the density of states, which in doped crystals missed measurements by more, nearly always falling short, and sometimes had the wrong sign.", "The highest power factor is sought among the dopings of 10¹⁷ to 10²¹ per cm³ that give the coefficient the carriers' own sign, and leave the Fermi level within 0.5 eV of the gap.", "Doping only moves the Fermi level in the static crystal's bands, which is crude at 10²¹ per cm³. Phonon drag and polarons are left out, and whether the crystal can be so doped or so heated isn't calculated.", "The remaining notes are on the crystal's structure and ground state.", "The gap of an oxide of Zn, Cd, In or tetravalent Sn in r²SCAN is often half the real one."], "caution": "Some of these results are doubtful; see the notes after them.", "values": {"net_doping_per_cm3": [1e+18, 1e+19, 1e+20, 1e+21], "seebeck_coefficient_microvolt_per_K": {"300 K": [554, 356, 159, 23], "600 K": [613, 415, 217, 45], "900 K": [647, 449, 250, 64]}, "seebeck_coefficient_with_scattering_by_density_of_states_microvolt_per_K": {"300 K": [548, 350, 154, 15], "600 K": [606, 407, 209, 30], "900 K": [636, 437, 238, 43]}, "seebeck_coefficient_by_axis_microvolt_per_K": {"a": {"300 K": [533, 338, 164, 87], "600 K": [684, 490, 308, 197], "900 K": [869, 675, 485, 309]}, "b": {"300 K": [553, 355, 158, 22], "600 K": [612, 413, 215, 43], "900 K": [645, 446, 248, 60]}, "c": {"300 K": [554, 356, 159, 23], "600 K": [614, 416, 218, 45], "900 K": [648, 450, 252, 65]}}, "conductivity_over_relaxation_time_1e18_per_ohm_m_s": {"300 K": [0.034, 0.34, 3.3, 28], "600 K": [0.032, 0.32, 3.2, 27], "900 K": [0.031, 0.31, 3.1, 26]}, "conductivity_over_relaxation_time_by_axis_1e18_per_ohm_m_s": {"a": {"300 K": [5.8e-06, 5.7e-05, 0.0005, 0.016], "600 K": [6.4e-06, 6.4e-05, 0.00067, 0.024], "900 K": [1.2e-05, 0.00012, 0.0013, 0.045]}, "b": {"300 K": [0.031, 0.31, 3.1, 24], "600 K": [0.03, 0.29, 2.9, 24], "900 K": [0.028, 0.28, 2.8, 22]}, "c": {"300 K": [0.07, 0.7, 7.0, 59], "600 K": [0.068, 0.68, 6.7, 58], "900 K": [0.065, 0.65, 6.4, 55]}}, "fermi_level_below_the_valence_band_top_eV": {"300 K": [-0.11, -0.05, 0.02, 0.28], "600 K": [-0.27, -0.15, -0.01, 0.27], "900 K": [-0.43, -0.25, -0.06, 0.26]}, "conductivity_mass_in_electron_masses": {"300 K": [0.84, 0.84, 0.84, 1.0], "600 K": [0.87, 0.87, 0.88, 1.0], "900 K": [0.91, 0.91, 0.92, 1.1]}, "seebeck_mass_in_electron_masses": {"300 K": [1.6, 1.6, 1.4, 0.75], "600 K": [1.3, 1.3, 1.2, 0.75], "900 K": [1.1, 1.1, 1.1, 0.72]}, "highest_power_factor_over_relaxation_time_1e10_W_per_m_K2_s": {"300 K": 8.5, "600 K": 16, "900 K": 22}, "doping_at_that_power_factor_per_cm3": {"300 K": 9e+19, "600 K": 2e+20, "900 K": 2e+20}, "seebeck_coefficient_at_that_power_factor_microvolt_per_K": {"300 K": 169, "600 K": 172, "900 K": 175}, "gap_of_these_bands_eV": 2.37}, "structure": {"cell": {"a": 15.039, "b": 5.889, "c": 5.76}, "sites": [["Ca", "8c", 0.1103, 0.0164, 0], ["In", "4a", 0, 0, 0.4731], ["In", "4b", 0.25, 0.547, 0.0196], ["O", "4b", 0.25, 0.619, 0.38], ["O", "8c", 0.0335, 0.7393, 0.2292], ["O", "8c", 0.1395, 0.1137, 0.4018]], "relaxed_in": "r²SCAN", "starting_structure": "a guess, made by putting other elements into another crystal's structure, and relaxing or resizing it with learned potentials"}, "ground_state": {"method": "r²SCAN", "program": "dft", "energy_above_hull_meV_per_atom": 101, "magnetic_order": "none"}, "notes_on_the_results": {"notes": ["The bands are r²SCAN's, corrected by a fit to HSE06's own levels at 36 k-points. Near the edges the fit misses a point that is left out of it by about 1 meV, on average.", "The bands have a gap of 2.37 eV, against a gap of 1.52 eV in r²SCAN with spin–orbit coupling.", "Within 0.3 eV of their top, the valence bands have maxima at Γ (one valley).", "The values without an axis are for grains of all orientations side by side. It can conduct under 5% as well along a as it does at best, so the coefficient there is of little use.", "The remaining notes are on the crystal's structure and ground state.", "Another structure of this formula, one from the Materials Project in space group Pnma, lies 31 meV per atom below the crystal."]}, "run_times": {"this_property": ["r²SCAN+SOC single point with band energies, 4 runs (18 atoms, 32 k-points): from 33 s (bands at 6 k-points) to 65 s (bands at 70 k-points) on 16 vCPUs, summing to 3.0 min.", "Gaussian-process model of a hybrid's correction to the bands, 3 runs: 1 to 2 s each on 4 vCPUs (AMD EPYC), summing to 4 s.", "HSE06+SOC single point with band energies, 2 runs (18 atoms, 16 k-points, light settings): 4.3 min (bands at 12 k-points) and 8.2 min (bands at 18 k-points) on 16 vCPUs (Intel Xeon).", "BoltzTraP2, band interpolation and Boltzmann transport (18 atoms, 12 bands, 165 irreducible k-points): 6 s on 4 vCPUs (AMD EPYC).", "BoltzTraP2, band interpolation and search for valleys (18 atoms, 12 bands, 165 irreducible k-points): 3 s on 4 vCPUs (AMD EPYC).", "Together these used 4.1 vCPU-hours."]}}